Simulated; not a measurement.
{"formula": "C17H9F4N", "space_group": "P-1", "property": "refractive index and optical absorption", "method": {"name": "r²SCAN+rVV10 by independent particles, moved to HSE06's gap, without excitons, local fields, phonons or spin–orbit coupling", "program": "dft", "known_error": "In our tests on three crystals of molecules or rare-gas atoms the refractive index was 6 to 9% too high, partly because their relaxed cells are denser than the measured ones."}, "notes": ["Local fields, which are strong in a molecule or a molecular ion, would lower the index most along its bonds, and can halve the birefringence.", "The onsets rest on HSE06's gap, which is too narrow in such crystals, and leave out excitons, which lower a real edge and so take back much of that error, or reverse it. In our two tests, that gap lay 0.3 and 0.4 eV above the measured edge of absorption.", "Coordinates of k are in the reciprocal axes of the conventional cell.", "The remaining notes are on the crystal's structure and ground state.", "In a crystal of molecules, the gap in r²SCAN+rVV10 was typically 35 to 45% narrower than by G₀W₀ in our tests."], "structure": {"cell": {"a": 5.954, "b": 7.209, "c": 14.386, "alpha": 91.32, "beta": 101.6, "gamma": 93.45}, "sites": [["C", "2i", 0.0189, 0.276, 0.2494], ["C", "2i", 0.0017, 0.2065, 0.7752], ["C", "2i", 0.0521, 0.7353, 0.8487], ["C", "2i", 0.0615, 0.76, 0.5875], ["C", "2i", 0.0742, 0.2634, 0.6117], ["C", "2i", 0.0793, 0.2159, 0.8726], ["C", "2i", 0.1441, 0.6884, 0.433], ["C", "2i", 0.1341, 0.7733, 0.6916], ["C", "2i", 0.1568, 0.1919, 0.4577], ["C", "2i", 0.1437, 0.2743, 0.7157], ["C", "2i", 0.2101, 0.6993, 0.531], ["C", "2i", 0.2245, 0.204, 0.5556], ["C", "2i", 0.2768, 0.7977, 0.8896], ["C", "2i", 0.3577, 0.3521, 0.7625], ["C", "2i", 0.3596, 0.8354, 0.7339], ["C", "2i", 0.4167, 0.3567, 0.8606], ["C", "2i", 0.4304, 0.8481, 0.832], ["H", "2i", 0.0675, 0.3053, 0.1065], ["H", "2i", 0.1935, 0.3269, 0.2807], ["H", "2i", 0.2601, 0.6372, 0.3908], ["H", "2i", 0.2718, 0.1383, 0.4155], ["H", "2i", 0.3327, 0.8066, 0.966], ["H", "2i", 0.3771, 0.6547, 0.5644], ["H", "2i", 0.3927, 0.162, 0.589], ["H", "2i", 0.3949, 0.1019, 0.1365], ["H", "2i", 0.4791, 0.8772, 0.6894], ["N", "2i", 0.2816, 0.2893, 0.9148], ["F", "2i", 0.0567, 0.855, 0.0722], ["F", "2i", 0.2074, 0.8742, 0.2609], ["F", "2i", 0.3778, 0.5677, 0.097], ["F", "2i", 0.4932, 0.5726, 0.2867]], "relaxed_in": "r²SCAN+rVV10", "starting_structure": "a measured one from the Crystallography Open Database"}, "values": {"refractive_index_at_long_wavelengths": 1.85, "electronic_permittivity": 3.43, "refractive_index_at_589_nm": 1.93, "refractive_index_at_589_nm_by_polarisation": {"at 10° from b": 1.57, "at 14° from a": 1.95, "nearly perpendicular to the ab plane": 2.21}, "birefringence_at_long_wavelengths": 0.529, "birefringence_at_589_nm": 0.64, "abbe_number": 14, "onset_of_direct_absorption_at_1_per_μm_eV": 3.82, "onset_above_band_gap_eV": 0.16, "onset_of_direct_absorption_at_10_per_μm_eV": 3.86, "direct_absorption_at_589_nm_per_μm": 0, "efficiency_of_an_ideal_solar_cell_0.5_μm_thick_by_direct_absorption_percent": 0.3}, "ground_state": {"method": "r²SCAN+rVV10", "program": "dft", "energy_above_hull_meV_per_atom": 307, "magnetic_order": "none"}, "notes_on_the_results": {"notes": ["Every transition is moved up by 0.64 eV, which makes the least direct gap 3.69 eV, as in HSE06. The band gap in HSE06 is 3.66 eV, and without phonons nothing is absorbed between the two.", "The transition across r²SCAN+rVV10's least direct gap, at a point near k = (−0.23, 0.01, 0.06), is forbidden or nearly so: its Kane energy 2|p|²/m is under 0.01 eV. The first transition at that point whose mean Kane energy is 1 eV or more lies 0.23 eV higher.", "Some polarisation reaches 1 per μm at 3.72 eV, and each has done so by 4.35 eV. But they don't all reach it at once until 4.62 eV.", "Up to 11 eV, the mean ε₂, smoothed by 0.1 eV, has 6 peaks, of which the lowest in energy and the most prominent are 6.7 at 4.1 eV, 1.7 at 4.6 eV, 3.1 at 5.2 eV and 6.9 at 6.0 eV.", "The remaining notes are on the crystal's structure and ground state.", "Its volume ends 8% smaller than in the measured structure from which it began. The calculation leaves out thermal and zero-point expansion."]}, "run_times": {"this_property": ["HSE06 single point with band energies (62 atoms, 12 k-points, bands at 7 k-points): 42 s on 32 vCPUs (Intel Xeon).", "r²SCAN+rVV10 single point with independent-particle optics (62 atoms, 30 k-points, 258 bands, k·p interpolation between the k-points): 73 s on 16 vCPUs (Intel Xeon).", "r²SCAN+rVV10 single point with independent-particle optics (62 atoms, 30 k-points, 1 k-point for the optics, 86 empty bands): 34 s on 16 vCPUs (AMD EPYC).", "Together these used 51 vCPU-minutes."]}}